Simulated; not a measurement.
{"formula": "CuUBr6", "space_group": "C2", "property": "magnetic ground state among collinear orders", "method": {"name": "r²SCAN+rVV10", "program": "dft", "known_error": "On compounds of Ce, Yb and the actinides in our tests, it told rightly whether a magnet has a net moment or is an antiferromagnet in 29 of 41, and gave moments to 30 of 43 that have no magnetic order. Its competing phases and elements may have used any of our builds. Put on one zero, their energies agreed within 0.13 meV per atom in nine of ten, but about one magnetic run in fifty ended in another state."}, "notes": ["The moments are spins alone, and a site's is that within a sphere whose radius is about 0.4 of its atom's shortest bond.", "A label such as Br1 counts that element's sites, in the structure's order.", "The values with spin–orbit coupling rest on a further run, with no atom moved and the spins started along c. All the others leave it out. A small change in an actinide's spin doesn't show that the coupling matters little.", "A partly filled 5f shell has several states in r²SCAN, and a calculation can end in one that is up to 0.1 eV per atom above the lowest, with another gap and another ranking of the magnetic orders.", "The moments on uranium are the spins alone, without the orbital moment, which opposes the spin and is usually as large or larger. The real moments on uranium, and their order, may be quite different, or they may vanish.", "r²SCAN puts the filled 5f levels of uranium too high and the empty ones too low, so the real gap may be much wider than r²SCAN's, as it was by 1.5 to 2 eV in our tests of three dioxides."], "caution": "Some of these results are doubtful; see the notes after them.", "values": {"magnetic_order": "ferromagnetic", "kind_of_order_is_decided_in_this_method": false, "net_moment_μB_per_formula_unit": 1.0, "magnetisation_T": 0.047, "site_moments_μB": {"Cu": -0.07, "U": 1.25, "Br1": -0.04, "Br2": -0.05, "Br3": -0.04}, "with_spin_orbit": {"sizes_of_spin_moments_μB": {"U": 1.13}, "net_spin_moment_μB_per_formula_unit": 0.94}, "without_it_on_the_same_k_points": {"sizes_of_spin_moments_μB": {"U": 1.25}, "net_spin_moment_μB_per_formula_unit": 1.0}, "list_of_orders": [{"order": "parallel spins", "energy_meV_per_magnetic_atom": 0}, {"order": "spins opposed in none of the U–U pairs at 6.43 Å, all at 6.65 Å and half at 6.78 Å", "energy_meV_per_magnetic_atom": 0.1}, {"order": "spins opposed in none of the U–U pairs at 6.43 Å, none at 6.65 Å and all at 6.78 Å", "energy_meV_per_magnetic_atom": 0.2}, {"order": "spins opposed in all of the U–U pairs at 6.43 Å, none at 6.65 Å and all at 6.78 Å", "energy_meV_per_magnetic_atom": 1.0}]}, "structure": {"cell": {"a": 6.654, "b": 11.816, "c": 6.425, "beta": 101.52}, "sites": [["Cu", "2a", 0, 0, 0], ["U", "2b", 0, 0.0908, 0.5], ["Br", "4c", 0.2029, 0.9236, 0.7577], ["Br", "4c", 0.2123, 0.2494, 0.7404], ["Br", "4c", 0.2168, 0.5911, 0.7501]], "relaxed_in": "r²SCAN+rVV10", "starting_structure": "a guess, made by putting other elements into another crystal's structure, and relaxing or resizing it with learned potentials"}, "ground_state": {"method": "r²SCAN+rVV10", "program": "dft", "energy_above_hull_meV_per_atom": 0}, "notes_on_the_results": {"notes": ["By their coarse meshes of k-points, the list's energies can be several meV off.", "The crystal's relaxation moved far from the starting structure.", "The magnetic order is undecided, since the lowest states are too close to rank with confidence. One of them has opposed spins and no net moment, and the values are for another.", "This is the lowest state found from 11 collinear starts. The list's distances and energies, per U, are from rougher runs with fewer k-points, on the structure relaxed from parallel spins. With the full k-points, and relaxed only where that promised a gain, the best other state lies 0.1 meV per U higher. In the rougher runs, an opposed order at +1.0 meV per U has a gap in r²SCAN+rVV10 that is 0.10 eV wider than parallel spins'. The list leaves out further states, from +1.0 up."]}}